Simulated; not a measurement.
{"formula": "K4Ca(CN2)3", "space_group": "Im-3m", "property": "Bader charges", "method": {"name": "r²SCAN, with Bader's analysis of the density", "program": "our DFT code", "known_error": "In our tests on over 100 crystals, our DFT code's and VASP's mean charges of an element differed by 0.01 e in the median, and by about 0.3 e at most, in perchlorates, where our DFT code's match a calculation with all the electrons."}, "notes": ["A Bader charge is not an oxidation state: in a salt it's usually smaller, and in an alloy it also counts how the atoms share the space.", "Our own script averages the atoms' charges, and gives any maximum of the density on a bond between two like atoms of a non-metal or metalloid to those atoms.", "The remaining notes are on the crystal's structure and ground state.", "The gap in r²SCAN is typically 20 to 30% too narrow, by our tests."], "caution": "The crystal's structure or ground state is in some doubt; see the notes after the results.", "values": {"mean_charges_e": {"K": 0.81, "Ca": 1.63, "C": 1.64, "N": -1.63}, "mean_basin_volumes_Å3": {"K": 18.3, "Ca": 12.9, "C": 8.0, "N": 18.7}}, "structure": {"cell": {"a": 7.632}, "sites": [["K", "8c", 0.25, 0.25, 0.25], ["Ca", "2a", 0, 0, 0], ["C", "6b", 0, 0.5, 0.5], ["N", "12e", 0.3379, 0, 0]], "relaxed_in": "r²SCAN", "starting_structure": "a calculated one, made by putting other elements into a structure from the Materials Project or the Crystallography Open Database and relaxing it with the learned potential PET-OMat"}, "ground_state": {"method": "r²SCAN", "program": "our DFT code", "energy_above_hull_meV_per_atom": 41, "magnetic_order": "none"}, "notes_on_the_results": {"notes": ["The remaining notes are on the crystal's structure and ground state.", "The crystal lies 41 meV per atom above another structure of this formula, one from our own calculations in space group R-3m."]}, "run_times": {"this_property": ["Our DFT code, r²SCAN single point with Bader charges (14 atoms, 6×6×6 k-mesh): 11 s on 4 vCPUs (Intel Xeon)."]}}